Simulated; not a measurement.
{"formula": "In6S7", "space_group": "P2_1/m", "property": "elastic stiffness", "method": {"name": "r²SCAN, from the stresses under strains of about 1% with the atoms relaxed, at 0 K", "program": "dft", "known_error": "In our tests of r²SCAN on semiconductors and insulators without moments, the bulk modulus was typically 6% from the measured one (167 crystals), and the shear modulus 4%, mostly too high (57)."}, "notes": ["The constants are the independent ones, in Voigt's notation, with x along a and y in the plane of a and b.", "The first three moduli are a polycrystal's, as Hill's means of Reuss's and Voigt's bounds, and they give the sound speeds and the Debye temperature. The hydrostatic bulk modulus is a single crystal's, in the limit of zero pressure. The minimum conductivity is Cahill's estimate of what vibrations alone would carry in the same solid fully disordered, at high temperature, and isn't the crystal's.", "An elastically stable crystal can still have unstable vibrations."], "caution": "The crystal's structure or ground state is in some doubt; see the notes after the results.", "values": {"bulk_modulus_GPa": 44.5, "shear_modulus_GPa": 22.3, "young_modulus_GPa": 57.2, "poisson_ratio": 0.29, "elastically_stable": true, "elastic_constants_GPa": {"C11": 78.7, "C12": 27.2, "C13": 30.9, "C22": 94.2, "C23": 30.1, "C33": 58.9, "C44": 28.6, "C55": 14.1, "C66": 26.2, "C15": 1.9, "C25": 2.6, "C35": 3.0, "C46": 1.0}, "density_g_per_cm3": 4.98, "hydrostatic_bulk_modulus_GPa": 43.6, "bulk_modulus_bounds_GPa": [43.6, 45.4], "shear_modulus_bounds_GPa": [21.2, 23.4], "universal_anisotropy_index": 0.56, "bulk_over_shear_modulus": 2.0, "young_moduli_along_x_y_z_GPa": [60.8, 76.7, 42.1], "linear_compressibilities_along_x_y_z_per_TPa": [6.66, 5.3, 11.0], "longitudinal_sound_speed_km_per_s": 3.86, "transverse_sound_speed_km_per_s": 2.11, "mean_sound_speed_km_per_s": 2.36, "debye_temperature_K": 245, "minimum_lattice_thermal_conductivity_W_per_m_K": 0.55}, "structure": {"cell": {"a": 9.168, "b": 3.906, "c": 17.388, "beta": 101.98}, "sites": [["In", "2e", 0.0238, 0.25, 0.1035], ["In", "2e", 0.0711, 0.25, 0.6238], ["In", "2e", 0.327, 0.25, 0.969], ["In", "2e", 0.4718, 0.25, 0.7769], ["In", "2e", 0.6442, 0.25, 0.4531], ["In", "2e", 0.8172, 0.25, 0.6875], ["S", "2e", 0.1163, 0.25, 0.8485], ["S", "2e", 0.1671, 0.25, 0.4971], ["S", "2e", 0.2381, 0.25, 0.2285], ["S", "2e", 0.5371, 0.25, 0.0894], ["S", "2e", 0.5583, 0.25, 0.5898], ["S", "2e", 0.7511, 0.25, 0.324], ["S", "2e", 0.8314, 0.25, 0.9675]], "relaxed_in": "r²SCAN", "starting_structure": "a measured one from the Crystallography Open Database"}, "ground_state": {"method": "r²SCAN", "program": "dft", "energy_above_hull_meV_per_atom": 23, "magnetic_order": "none"}, "notes_on_the_results": {"notes": ["The remaining notes are on the crystal's structure and ground state.", "In r²SCAN, a gap as narrow as this crystal's is often half the real one, or less."]}, "run_times": {"this_property": ["r²SCAN relaxation in a fixed cell for the elastic constants, 9 runs (26 atoms, 420 k-points): from 4.3 min (3 steps) to 26 min (12 steps) on 16 vCPUs, summing to 2.0 h.", "r²SCAN single point for the elastic constants (26 atoms, 420 k-points): 73 s on 16 vCPUs (Intel Xeon).", "Together these used 33 vCPU-hours."]}}